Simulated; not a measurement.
{"formula": "FrVMo2O8", "space_group": "P-3m1", "property": "refractive index and optical absorption", "method": {"name": "r²SCAN+U by independent particles, moved to HSE06's gap, without excitons, local fields, phonons or spin–orbit coupling", "program": "dft", "known_error": "We have no test on magnets, and in our tests on 54 other crystals with direct gaps over 1.2 eV, it missed the refractive index measured below the gap by 3% on average."}, "notes": ["In a magnet one shift for all transitions is crude, and those within an ion's own shell, which colour many such crystals, are missing.", "The onsets share the error of HSE06's gap. In our tests on seven magnetic oxides of Ti or V, HSE06's gap was 0.9 to 2.2 eV wider than the measured one.", "The remaining notes are on the crystal's structure and ground state.", "Nearly all the compounds of Fr from which the hull is built are copies of like elements' compounds, so a missing competing phase is likelier than usual.", "In our tests on oxides, the gap in r²SCAN with a U missed measured ones by 0.5 eV on average, and was about as often too wide as too narrow.", "r²SCAN+U can choose the wrong magnetic order, or give one to a crystal that really has none."], "caution": "Some of these results are doubtful; see the notes after them.", "values": {"refractive_index_at_long_wavelengths": 1.88, "electronic_permittivity": 3.55, "refractive_index_at_589_nm": 1.95, "refractive_index_at_589_nm_by_polarisation": {"across c": 1.96, "along c": 1.92}, "birefringence_at_long_wavelengths": 0.019, "birefringence_at_589_nm": 0.039, "abbe_number": null, "onset_of_direct_absorption_at_1_per_μm_eV": 2.87, "onset_above_band_gap_eV": 0.3, "onset_of_direct_absorption_at_10_per_μm_eV": 3.83, "direct_absorption_at_589_nm_per_μm": 0, "efficiency_of_an_ideal_solar_cell_0.5_μm_thick_by_direct_absorption_percent": 3.3}, "structure": {"cell": {"a": 5.724, "c": 8.297}, "sites": [["Fr", "1a", 0, 0, 0], ["V", "1b", 0, 0, 0.5], ["Mo", "2d", "1/3", "2/3", 0.2937], ["O", "2d", "1/3", "2/3", 0.0858], ["O", "6i", 0.1627, 0.8373, 0.3602]], "relaxed_in": "r²SCAN+U (U = 1 eV on V and 2.7 eV on Mo)", "starting_structure": "a guess, made by putting other elements into another crystal's structure, with its cell estimated from like compounds, by learned potentials and a fit to DFT's volumes"}, "ground_state": {"method": "r²SCAN+U", "program": "dft", "energy_above_hull_meV_per_atom": 0, "magnetic_order": "antiferromagnetic"}, "notes_on_the_results": {"notes": ["Every transition is moved up by 1.30 eV, which makes the least direct gap 2.67 eV, as in HSE06. The band gap in HSE06 is 2.58 eV, and without phonons nothing is absorbed between the two.", "The transition across r²SCAN+U's least direct gap is forbidden or nearly so: its Kane energy 2|p|²/m is under 0.01 eV. No transition at that point up to 3.0 eV higher has a mean Kane energy of 1 eV.", "Some polarisation reaches 1 per μm at 2.70 eV, but from 3.05 to 3.44 eV none does, and only at 3.78 eV do they all. By axis, it is first reached at 2.85 eV across c and 3.65 eV along c. In between, the strongest absorption falls back to 0.00 per μm, at 3.31 eV.", "Up to 10 eV, the mean ε₂, smoothed by 0.1 eV, has peaks of 1.7 at 4.1 eV, 1.4 at 5.3 eV, 5.7 at 6.5 eV and 3.2 at 9.3 eV.", "The mean index rises by 0.0552 from 656 to 486 nm, for an Abbe number of 17.1, which doesn't count, since the crystal absorbs at or near those wavelengths.", "Sunlight (AM1.5G) offers 5.3 mA/cm² above the band gap of 2.58 eV, of which a film 500 nm thick on a mirror, with no reflection at its front, absorbs 1.6 by direct transitions. With only the radiative loss of a perfect absorber with that gap, a film's efficiency would be 3.3%.", "The order of its spins splits polarisations that the given structure makes alike, so the spread of the onsets is unsure, and the birefringence may owe something to that order.", "A weaker band lies below the main absorption, and the onset at 1 per μm may be either's."]}, "run_times": {"this_property": ["HSE06 single point with band energies (24 atoms, 9 k-points, bands at 5 k-points, spin-polarised): 52 s on 32 vCPUs (Intel Xeon).", "r²SCAN+U single point with independent-particle optics, 2 runs (24 atoms, 144 k-points, spin-polarised): 2.8 min (1 k-point for the optics, 64 empty bands) and 26 min (121 empty bands, k·p interpolation between the k-points) on 16 vCPUs.", "Together these used 8.2 vCPU-hours."]}}